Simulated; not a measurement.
{"formula": "Cs3Th2PuSe6", "space_group": "C2/m", "property": "orbital make-up of the electronic states", "method": {"name": "r²SCAN+rVV10, with Löwdin's projections of the states", "program": "our DFT code", "known_error": "In our tests on 61 crystals, our DFT code and VASP agreed within 0.05 eV on a centre and 1 point on a share nine times in ten, but another choice of orbitals often changes a share by 10 to 60% of itself, and typically moves a centre by 0.1 eV, or by 0.3 for an early metal's d and 0.7 for a metal's p."}, "notes": ["Our DFT code projects the states on free atoms' orbitals, made orthogonal by Löwdin's method, and our own script averages over energy, so counts and shares are approximate.", "A shell's centre is the mean energy of the middle 80% of its filled states, over all its element's atoms, and its marks are the means around their 10% and 90% points. Its count includes its share of the bonds, so a formally empty shell has one too.", "Energies are from the Fermi level, and states are counted down to −12 eV, or −17 for Cs 5p, Th 6d, Pu 6d and Se 4p. A shell may have gaps between its marks, so its centre is a mean and needn't be a level. Weight in a distant band can pull a mark far out, and the centre too.", "In reality the 5f states of Pu are much changed by spin–orbit coupling and by correlation, which are left out, so their figures are only a rough guide.", "Densities of states are of both spins, and are converged to about 5%, except beside narrow peaks and in dips. Those at the Fermi level are averaged over about 0.1 eV, so beside a steep edge they take in its tail.", "The empty d shell of Cs isn't projected on, though those of Ca, Sr and Ba are. So the other atoms' figures take in part of that weight, and can read up to about a fifth higher than they would beside one of those three.", "The rest of the states lies in shells that aren't named, such as most elements' outer s, or in no orbital, as between the atoms. Most metals' empty p shells aren't projected on, so their neighbours' counts and shares take in part of that weight.", "The d shells of Th and Pu are wide enough to take in part of the neighbours' states, so their weight in the filled states and at the Fermi level can be too high.", "The f shell of Th is empty in the free atom, so its count is mixed in from other states, and its weight in the filled states and at the Fermi level depends much on the projection.", "These states are calculated without spin–orbit coupling, which would split Cs 5p, Se 4p, Th 5f and Th 6d.", "The remaining notes are on the crystal's structure and ground state.", "A partly filled 5f shell has several states in r²SCAN, and a calculation can end in one that is up to 0.1 eV per atom above the lowest, with another gap and another ranking of the magnetic orders. In our tests, r²SCAN's volumes for metals with moments on plutonium ran from 6% too small to 10% too large.", "The ground state's moments on plutonium are the spins alone, without the orbital moments that spin–orbit coupling brings. The real moments on plutonium, and their order, may be quite different, and in many such metals they vanish.", "DFT can miss strong correlation in the 5f bands of plutonium, so the real states at the Fermi level may be quite different.", "r²SCAN+rVV10 can give a metal moments that are too large, or that the real one lacks, and can choose the wrong order."], "structure": {"cell": {"a": 7.47, "b": 12.933, "c": 8.738, "beta": 106.54}, "sites": [["Cs", "2a", 0, 0, 0], ["Cs", "4g", 0, 0.3349, 0], ["Th", "4h", 0, 0.1669, 0.5], ["Pu", "2d", 0, 0.5, 0.5], ["Se", "4i", 0.2255, 0, 0.6932], ["Se", "8j", 0.2342, 0.3307, 0.694]], "relaxed_in": "r²SCAN+rVV10", "starting_structure": "a calculated one from the Alexandria database"}, "values": {"filled_shells": {"Cs 5p": {"electrons_per_atom": 6.0, "centre_eV": -10.49, "lower_mark_eV": -10.9, "upper_mark_eV": -10.3}, "Th 6d": {"electrons_per_atom": 2.4, "centre_eV": null, "lower_mark_eV": null, "upper_mark_eV": -0.8}, "Th 5f": {"electrons_per_atom": 0.5, "centre_eV": -3.18, "lower_mark_eV": -4.3, "upper_mark_eV": -0.6}, "Pu 6d": {"electrons_per_atom": 1.8, "centre_eV": null, "lower_mark_eV": null, "upper_mark_eV": -1.6}, "Pu 5f": {"electrons_per_atom": 5.7, "centre_eV": -0.63, "lower_mark_eV": -1.4, "upper_mark_eV": -0.2}, "Se 4p": {"electrons_per_atom": 4.7, "centre_eV": -3.94, "lower_mark_eV": -5.0, "upper_mark_eV": -3.2}}, "states_at_the_fermi_level_per_eV_per_atom": 0.39, "mean_states_per_eV_per_atom_in_ranges_from_the_fermi_level": {"−1.5 to 0 eV": 0.39, "−0.3 to 0 eV": 0.75, "0 to 0.3 eV": 0.5, "0 to 1.5 eV": 1.53}, "shares_at_the_fermi_level_percent": {"Th 6d": 38, "Pu 5f": 14, "Pu 6d": 14, "Th 5f": 11, "Se 4p": 8, "the rest": 16}, "states_at_the_fermi_level_per_eV_per_atom_of_its_element": {"Th 6d": 0.87, "Th 5f": 0.24, "Pu 6d": 0.64, "Pu 5f": 0.67, "Se 4p": 0.059}}, "ground_state": {"method": "r²SCAN+rVV10", "program": "our DFT code", "energy_above_hull_meV_per_atom": 12, "magnetic_order": "ferromagnetic"}, "notes_on_the_results": {"notes": ["Part of Th 6d lies far down, among the s bands, which pull its lower mark down to −11.9 eV, and can pull its centre too, which comes out at −4.57 eV, so neither is given as a value.", "Part of Pu 6d lies far down, among the s bands, which pull its lower mark down to −14.0 eV, and can pull its centre too, which comes out at −5.45 eV, so neither is given as a value.", "Within 1.5 eV of the Fermi level the density of states, per eV and atom and averaged over about 0.1 eV, is highest (3.23) at +1.30 eV. Unaveraged, it is under 0.002, as in a gap or a very light band, from about −2.93 to −1.03 eV.", "The remaining notes are on the crystal's structure and ground state.", "Spin–orbit coupling takes the ground state's density of states at the Fermi level from 0.39 to 0.53 per eV per atom."]}, "run_times": {"this_property": ["Our DFT code, r²SCAN+rVV10 single point with density of states (12 atoms, 180 k-points, 968-point k-mesh for the density of states, spin-polarised): 5.2 min on 16 vCPUs (Intel Xeon)."]}}